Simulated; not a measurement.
{"film": "amorphous In–Ga oxide (In:Ga = 1:5)", "defect": "one added H", "series": "Added H atoms in amorphous In–Ga oxide (In:Ga = 1:5), from site to site", "method": "Plane-wave PAW DFT in our DFT code, at the one k-point (¼, ¼, ¼) and at the film's own fixed lattice. r²SCAN found the structures, with the middle of a smooth cutoff at 330 eV in the searches and then at 540 eV. HSE06, DD-PBE0 and HISS are single points at those structures, at 510 eV. DD-PBE0 has 1/ε∞ = 0.298 of exact exchange, by the film's calculated ε∞, and HISS is a double range-separated hybrid. An even number of electrons was relaxed without spin, and then tested for a lower magnetic state in r²SCAN, but in the hybrids only at saddles with a narrow gap. \"HSE06, relaxed\" is no single point, but has each structure converged again in HSE06. At each charge DFT relaxed starting structures about the site, and for a full shell that stayed there a learned potential proposed more. The lowest form at the site was taken, which needn't be the lowest in the cell. Where hops were searched, it then settled, step by step, into any lower minimum that it reaches with its electrons kept, either over less than 0.2 eV or, if that minimum is no hop away, by a way no higher than its lowest hop. Values are for the settled form unless they say otherwise. H was searched throughout one sphere, of radius 3.5 Å about an O, so its forms lie at different places. At +1 it's a hydroxyl. At −1 it was searched as H⁻ on metal, and separately as a hydroxyl beside two electrons that metals trap within 4.2 Å of the H, and a level takes the lower of those in each method unless it says otherwise. That second search mostly began by drawing two metals together as the O between them made way. It had no learned potential, hops or settling, so how fast its form arises is unknown, and charge 0 wasn't started from it. A formation energy has the Fermi level at the conduction edge, counts O from ½O₂ and H from ½H₂ at rest, and has Kumagai and Oba's correction for a charge's images. A level (q/q′) is the Fermi level at which those charges tie. Levels are counted from the same method's conduction edge in the perfect cell, with its atoms at rest, so a negative one is in the gap and a positive one in the band. That edge is at Γ, from a 2×2×2 mesh. Electrons that spread over more than a quarter of the atoms are the band's, and give no value. Atoms' shares and charges, lengths and harmonic wavenumbers are r²SCAN's. A free energy adds the ideal gas and three modes for each atom that comes or goes, and no other change in the film's vibrations or edges. To see whether the glass itself had relaxed, each full shell's form was undone, with any missing O put back in the best of up to 25 holes. A form one hop away wasn't, and may include such a gain. It's the end of one of the lowest few hops, and others may end lower. In, Ga and Zn count as bonded to O within 2.65, 2.35 and 2.5 Å, and to H within 2.45, 2.2 and 2.25. A bond to O is broken or made if it passes that by 0.15 Å on both sides. Coordinates are in Å from the O, the vacant site, the H or the middle of two H.", "film's_making": "The film is modelled by 8 cubic, periodic and stoichiometric cells of 180 atoms, with no surface and no hydrogen of their own. A learned potential cooled each from a melt, at 10 K/ps from 1,900 to 700 K, at no pressure. r²SCAN relaxed the cells to zero pressure, though a cube keeps a shear stress of about 1 GPa, and aged them: it put a vacancy (neutral, and +2) or a proton at each O, or a hydride beside each metal atom, relaxed, undid that and relaxed again, and kept any form that was over 0.04 eV lower with no O–O or metal–metal bond. A wider search can still find lower ones. A sputtered or ALD film isn't made so, and its structure may differ.", "known_errors": "At 34 sites r²SCAN's search was repeated with twice the effort and another seed. Of their 60 forms, 49 kept their energy within 0.05 eV. Seven came out lower, by up to 0.4 eV (about 30% of r²SCAN's gap), and four higher, by up to 0.75. Forms in five compositions were relaxed again in cells eight times as large, in r²SCAN at the lower cutoff and with no new search. Some bare vacancies then gave their electrons to the band, and fell by 0.4 to 1.5 eV (30% of r²SCAN's gap or more), so the small cell can hold forms that a film wouldn't. They were all three neutral ones whose filled level lay within 0.3 eV of the conduction edge, three of 13 from there to 0.7, and seven of nine at +1 within 0.6, but none of 13 deeper forms. With electrons kept at the defect, 39 levels moved by 0.05 eV (root mean square; 4% of that gap), and 81 formation energies by 0.06, but 20 others, in which more than five atoms move over 0.5 Å, by 0.18 (15%). At the same structures, 16 r²SCAN levels differed in VASP by 0.04 eV, and 40 formation energies by 0.07 (root mean squares; 3 and 5% of the gap). From each method's conduction edge, 29 levels lay on average 0.57 eV higher in r²SCAN than in the RPA with G₀W₀'s edge, and 0.40 higher in HSE06 (19 and 14% of G₀W₀'s gap). DD-PBE0's and HISS's differed from the RPA's by 2 and 5% of it (root mean squares), though their gaps are 17% wider. Those tests were made before the hydroxyl was searched at −1. With about twice the starts its energy stayed within 0.05 eV at 17 of 24 sites, fell at six, by up to 0.3 eV (about 25% of r²SCAN's gap), and rose at one, by 0.4. A site then also starts from the whole cell's other minima, which lowered about one in eight, by a median of 0.3 eV and up to 1.2. Others may be missed by as much. In cells eight times as large, 20 forms with two electrons trapped beside one H were relaxed again too. Five of the nine whose filled level lay over r²SCAN's conduction edge or within 0.3 eV of it gave them to the band, but none of 11 deeper ones. With their electrons kept, their levels moved by 0.05 eV (root mean square; 3% of r²SCAN's gap). With the hydroxyl, 13 r²SCAN levels differed in VASP by 0.02 eV (2% of the gap), and 11 lay on average 0.57 eV over the RPA's, HSE06's 0.36 over, DD-PBE0's 0.04 under and HISS's 0.06 over (19, 12, 1 and 2% of G₀W₀'s gap). The correction for images puts its whole charge at the H, which by a model of two point charges lowers its level by about 0.02 eV.", "lab_check": "We found no measured thermodynamic level or formation energy of this defect in an amorphous film, so those and their trends with composition are unchecked. r²SCAN and HSE06 make H a shallow donor in crystalline ZnO, In₂O₃ and β-Ga₂O₃, as H or muonium is observed to be, while DD-PBE0 and HISS put its (+1/−1) level 0.3 eV under β-Ga₂O₃'s conduction edge. In dense amorphous InGaZnO₄ each method makes the lowest H⁺ stabler than the lowest H⁻ up to the conduction edge, in all eight cells, and in HSE06 no neutral atom was stable at any of 58 sites, as measured carriers and muons imply. A hydroxyl beside two trapped electrons, which was searched after that check, is stabler than the cell's lowest H⁺ at the edge in one of them in DD-PBE0 and HISS, and in none in r²SCAN or HSE06. With no bar set, H⁻'s filled level there (at the 50 or so sites where it stood out from the valence band) was on average 27% shallower in HSE06 than a measured state that grows with H but may be OH's, and 3 to 6% deeper in HISS and DD-PBE0. Five of hydrogen's harmonic wavenumbers in crystalline ZnO and In₂O₃ were 5.3% from measured ones in r²SCAN (root mean square, with the stretches' anharmonicity taken out), which just misses our bar of 5%. HSE06's gap of amorphous InGaZnO₄ is 21% under measured ones, and DD-PBE0's and HISS's are 8 to 9% over.", "cell": {"atoms": "In12 Ga60 O108", "side_Å": 12.94, "film's_density_g/cm³": 5.5}, "site": "cell 7, site 94, an O that was chosen at random, apart from its cell's others", "cell's_gap_eV": {"r²SCAN": 2.04, "HSE06": 3.14, "DD-PBE0": 4.32, "HISS": 4.13, "HSE06, relaxed": 3.17}, "calculated_static_permittivity_in_the_correction": 11.8, "charges": [{"charge": "+1", "starting_structures": "64, of which 3 went to another place or bonding", "hydrogen_is": "a hydroxyl", "hydrogen": [{"nearest_O_Å": 0.98, "next_O_Å": 1.73, "between_those_O_Å": 2.7, "nearest_O's_metals": "Ga at 2.10 Å (6 O), In at 2.13 Å (6 O), In at 2.33 Å (5 O)", "Bader_charge_e": 0.59}], "from_the_chosen_site_Å": 3.11, "film's_change": {"furthest_move": "In by 0.20 Å"}, "atoms_within_3.5_Å_xyz": "H 0.00 0.00 0.00; O 0.62 0.09 0.75; O -0.89 -0.33 -1.44; Ga -2.30 0.17 -0.12; O -1.50 1.79 0.09; In 2.35 0.04 -0.50; O -1.95 -1.01 1.22; Ga -0.33 -0.92 2.34; In -0.12 2.13 1.60; O 1.23 1.65 -1.72; Ga -0.06 -1.90 -2.01; Ga -0.30 1.03 -2.65; O 0.39 -2.58 1.62; O 1.79 -1.51 -2.04; O -0.81 0.82 3.08; O 1.77 2.69 0.87", "H's_wavenumbers_cm⁻¹": [3384, 1240, 800], "formation_energy_eV": {"r²SCAN": -0.3, "HSE06": -0.08, "DD-PBE0": 0.41, "HISS": 0.31, "HSE06, relaxed": -0.06}, "of_which_the_images'_correction_in_r²SCAN_eV": 0.12, "to_add_for_a_free_energy_eV": {"for its H, against 0.05 bar of H₂": {"100 °C": 0.45, "250 °C": 0.58}}}, {"charge": "0", "searched_without": "any start from the hydroxyl beside trapped electrons, which with one electron may be a form too, and the lowest", "starting_structures": "2, of which 2 gave electrons to the conduction band", "no_form": "r²SCAN found none here, and the hybrids weren't tried."}, {"charge": "−1", "searched_as": "H⁻ on metal", "starting_structures": "45, of which 8 went to another place or bonding and 7 gave electrons to the conduction band", "hydrogen_is": "H on metal", "hydrogen": [{"nearest_O_Å": 2.262, "its_metals": "Ga at 1.58 Å (4 O), Ga at 1.93 Å (4 O)", "Bader_charge_e": -0.43}], "from_the_chosen_site_Å": 2.42, "film's_change": {"furthest_move": "O by 0.34 Å"}, "atoms_within_3.5_Å_xyz": "H 0.00 0.00 0.00; Ga 0.67 0.21 -1.41; Ga 0.38 -1.69 0.84; O -1.11 1.12 1.63; O 1.28 -1.69 -0.99; O -0.35 1.91 -1.40; O -1.53 -1.82 0.59; O 1.29 -0.60 2.03; Ga -1.25 2.29 0.22; O 1.41 2.15 1.18; Ga 0.58 1.13 2.62; O -2.61 0.31 -1.47; Ga -2.95 -0.76 0.00; O 2.55 0.61 -1.61; O -0.05 -0.15 -3.13", "H's_wavenumbers_cm⁻¹": [1875, 1210, 589], "highest_filled_Kohn–Sham_level_with_over_8%_on_H,_where_near_or_over_the_valence_edge_eV": {"r²SCAN": -1.76, "HSE06": -2.71, "DD-PBE0": -3.85, "HISS": -3.57, "HSE06, relaxed": -2.75}, "formation_energy_eV": {"r²SCAN": 0.86, "HSE06": 0.66, "DD-PBE0": 0.14, "HISS": 0.23, "HSE06, relaxed": 0.62}, "of_which_the_images'_correction_in_r²SCAN_eV": 0.13, "to_add_for_a_free_energy_eV": {"for its H, against 0.05 bar of H₂": {"100 °C": 0.34, "250 °C": 0.46}}}, {"charge": "−1", "searched_as": "a hydroxyl beside two trapped electrons", "starting_structures": "98, of which 20 gave electrons to the conduction band, 18 went to another place or bonding and 6 trapped their charge elsewhere in the film. The structure given was relaxed from a minimum of another search in this cell", "hydrogen_is": "a hydroxyl", "hydrogen": [{"nearest_O_Å": 0.975, "next_O_Å": 1.94, "between_those_O_Å": 2.7, "nearest_O's_metals": "Ga at 1.86 Å (4 O), Ga at 2.03 Å (6 O)", "Bader_charge_e": 0.61}], "trapped_electrons": {"of_the_highest_filled_level": "Ga with 3 O has 22% (and gains 0.67 e), In with 5 O has 17% (and gains 0.51 e)", "closest_of_those_metals": "Ga–In at 2.61 Å, against 3.03 in the perfect film"}, "from_the_chosen_site_Å": 2.55, "film's_change": {"furthest_move": "O by 1.66 Å", "move_over_0.5_Å": "2 O and 1 Ga", "bonds_broken": "1 In–O and 3 Ga–O", "bonds_made": "1 Ga–O"}, "atoms_within_3.5_Å_xyz": "H 0.00 0.00 0.00; O -0.43 0.87 -0.05; O -0.50 -1.68 0.85; Ga -1.31 1.04 1.59; O 0.93 0.06 -2.27; Ga 0.31 1.84 -1.68; In -2.43 -1.09 -0.21; O -0.34 0.14 2.84; O 2.03 1.89 -0.73; O -1.09 -2.23 -1.64; Ga -0.11 -3.06 -0.28; Ga -0.01 -1.69 2.72; Ga 2.78 0.44 -1.66; O -2.92 0.16 1.51; O 3.25 -0.90 -0.42; Ga -2.79 1.05 -1.65; O 1.04 2.36 2.23; Ga -0.08 -1.17 -3.21; O -1.39 1.64 -2.71", "H's_wavenumbers_cm⁻¹": [3549, 1034, 699], "trapped_electrons'_Kohn–Sham_level_eV": {"r²SCAN": -0.83, "HSE06": -1.54, "DD-PBE0": -2.6, "HISS": -2.19, "HSE06, relaxed": -1.56}, "formation_energy_eV": {"r²SCAN": 0.42, "HSE06": 0.15, "DD-PBE0": -0.31, "HISS": -0.12, "HSE06, relaxed": 0.12}, "of_which_the_images'_correction_in_r²SCAN_eV": 0.11, "to_add_for_a_free_energy_eV": {"for its H, against 0.05 bar of H₂": {"100 °C": 0.44}}, "relaxed_at_+1,_in_r²SCAN_at_the_lower_cutoff": {"over_the_form_given_at_+1_eV": -0.07, "film's_furthest_atom_from_its_first_place_Å": 1.36}}], "level_(+1/−1)_from_the_conduction_edge_eV": {"r²SCAN": 0.36, "HSE06": 0.12, "DD-PBE0": -0.36, "HISS": -0.22, "HSE06, relaxed": 0.09}, "that_level_with_each_form_at_−1_eV": {"searched as H⁻ on metal": {"r²SCAN": 0.58, "HSE06": 0.37, "DD-PBE0": -0.13, "HISS": -0.04, "HSE06, relaxed": 0.34}, "searched as a hydroxyl beside two trapped electrons": {"r²SCAN": 0.36, "HSE06": 0.12, "DD-PBE0": -0.36, "HISS": -0.22, "HSE06, relaxed": 0.09}}, "stable_charge_at_the_conduction_edge,_before_any_hop": {"r²SCAN": "+1", "HSE06": "+1", "DD-PBE0": "−1", "HISS": "−1", "HSE06, relaxed": "+1"}, "those_methods_agree_on_it": false, "notes": ["In the second form at −1, the film doesn't go back once the defect is undone, but in r²SCAN stays 0.18 eV over where it began."], "note_on_the_runs": "A run of rough relaxations has up to four, with the time of all and the steps of the longest.", "run_times": ["rough r²SCAN relaxations of a search, in our DFT code, 61 runs (180 to 181 atoms): 89 to 3,118 s each on 4 vCPUs (AMD EPYC, Intel Xeon).", "relaxations with a learned potential, and not DFT, 2 runs (181 atoms): 6 s each on one shared H100.", "r²SCAN relaxation and single point, in our DFT code, 4 runs (180 to 181 atoms): 151 to 234 s each on 8 vCPUs (AMD EPYC).", "single points in HSE06, DD-PBE0, HISS, with the search for lower states, in our DFT code, 3 runs (181 atoms): 41 to 62 s each on one H100.", "HSE06 relaxation and single point, in our DFT code, 3 runs (181 atoms): 26 to 33 s each on one H100.", "r²SCAN force constants by finite differences, in our DFT code, 3 runs (181 atoms): 188 to 958 s each on 8 vCPUs (AMD EPYC, Intel Xeon).", "the molecule H₂ in each method, in our DFT code (2 atoms): 52 s on one H200.", "rough r²SCAN relaxations of a search, in our DFT code (180 atoms): 9 s on one H200.", "r²SCAN relaxation and single point, in our DFT code (180 atoms): 15 s on one H200.", "single points in HSE06, DD-PBE0, HISS, with the search for lower states, in our DFT code (180 atoms): 36 s on one H200.", "HSE06 relaxation and single point, in our DFT code (180 atoms): 20 s on one H200.", "single points in r²SCAN, HSE06, DD-PBE0, HISS, with the search for lower states, in our DFT code (180 atoms): 120 s on one H200.", "single points in HSE06, with the search for lower states, in our DFT code (180 atoms): 35 s on one H200."]}